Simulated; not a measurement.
{"series": "elimination from an adsorbed fragment, as the face changes (reaction: SiH₂Cl* → SiH* + HCl(g); crystal: Si; cover of the other sites: H; site's atoms: Ge and Ge)", "what_changes": "the face", "about": "These values are gathered from the members' own records, and the series may have further members that aren't given here. A pair of members is compared in the methods that have both. The methods disagree on it if two put it in opposite orders, each by more than any stated margin, and it's otherwise too close to tell if one is within that margin. Signs are counted likewise. A percentage is null where the mean size is within the margin. Agreement between methods doesn't show that they're right.", "quantities": [{"quantity": "the barrier from the lowest earlier minimum on the surface to the saddle, in eV", "methods_and_checks": ["Plane-wave PAW DFT on slabs in the DFT code, with no zero-point terms. A learned potential proposed the structures, r²SCAN+rVV10 converged them, and any other method is a single point on those. This sort of step hasn't been checked against measurements. Where 17 of our saddles' energies from the gas were set against experiments, mostly for small molecules on silicon and metals, r²SCAN+rVV10 was off by 0.38 eV on average (70% of their mean size), and too low in 16. On the same structures the error was 0.30 eV (55%) in rev-vdW-DF2, 0.28 eV (51%) in RPBE. RPBE has no dispersion term, so can put a state that dispersion binds, as it does a large adsorbed molecule, far too high. The methods' agreement is therefore also counted without it. A value “on a cluster” is a hybrid's on the slab, corrected to the named method on a cluster that is cut from it, and so isn't independent of that hybrid's."], "members": [{"member": "(001)-2×1, at the two atoms of one dimer (Ge–SiH₂Cl and Ge–H)", "r²SCAN+rVV10": 2.94, "CCSD(T) on a cluster": 3.2, "HSE06-D3(BJ)": 2.95, "rev-vdW-DF2": 2.69, "RPBE": 2.75, "ωB97M-V": 3.19}, {"member": "(110), at two bonded surface atoms (Ge–SiH₂Cl and Ge–H)", "r²SCAN+rVV10": 2.74, "CCSD(T) on a cluster": 3.11, "HSE06-D3(BJ)": 2.76, "rev-vdW-DF2": 2.47, "RPBE": 2.5, "ωB97M-V": 3.1}], "agreement": {"margin": 0.03, "all methods but CCSD(T) on a cluster and RPBE": {"on_each_member's_sign": {"agree": 2, "disagree": 0}, "on_each_pair's_order": {"agree": 1, "disagree": 0}}, "all methods": {"on_each_member's_sign": {"agree": 2, "disagree": 0}, "on_each_pair's_order": {"agree": 1, "disagree": 0}}, "HSE06-D3(BJ) against r²SCAN+rVV10": {"on_each_member's_sign": {"agree": 2, "disagree": 0}, "on_each_pair's_order": {"agree": 1, "disagree": 0}, "mean_difference": 0.015, "mean_absolute_difference_as_percent_of_the_mean_size": 0.5, "mean_absolute_difference_in_changes_between_members_as_percent_of_their_mean_size": 5.0}, "rev-vdW-DF2 against r²SCAN+rVV10": {"on_each_member's_sign": {"agree": 2, "disagree": 0}, "on_each_pair's_order": {"agree": 1, "disagree": 0}, "mean_difference": -0.26, "mean_absolute_difference_as_percent_of_the_mean_size": 9.2, "mean_absolute_difference_in_changes_between_members_as_percent_of_their_mean_size": 10.0}, "ωB97M-V against r²SCAN+rVV10": {"on_each_member's_sign": {"agree": 2, "disagree": 0}, "on_each_pair's_order": {"agree": 1, "disagree": 0}, "mean_difference": 0.305, "mean_absolute_difference_as_percent_of_the_mean_size": 10.7, "mean_absolute_difference_in_changes_between_members_as_percent_of_their_mean_size": 55.0}, "CCSD(T) on a cluster against r²SCAN+rVV10": {"on_each_member's_sign": {"agree": 2, "disagree": 0}, "on_each_pair's_order": {"agree": 1, "disagree": 0}, "mean_difference": 0.315, "mean_absolute_difference_as_percent_of_the_mean_size": 11.1, "mean_absolute_difference_in_changes_between_members_as_percent_of_their_mean_size": 55.0}, "RPBE against r²SCAN+rVV10": {"on_each_member's_sign": {"agree": 2, "disagree": 0}, "on_each_pair's_order": {"agree": 1, "disagree": 0}, "mean_difference": -0.215, "mean_absolute_difference_as_percent_of_the_mean_size": 7.6, "mean_absolute_difference_in_changes_between_members_as_percent_of_their_mean_size": 25.0}}}, {"quantity": "the largest rise on the whole way from the reactants to the products, any desorption included, in eV", "methods_and_checks": ["Plane-wave PAW DFT on slabs in the DFT code, with no zero-point terms. A learned potential proposed the structures, r²SCAN+rVV10 converged them, and any other method is a single point on those. This sort of step hasn't been checked against measurements. Where 17 of our saddles' energies from the gas were set against experiments, mostly for small molecules on silicon and metals, r²SCAN+rVV10 was off by 0.38 eV on average (70% of their mean size), and too low in 16. On the same structures the error was 0.30 eV (55%) in rev-vdW-DF2, 0.28 eV (51%) in RPBE. RPBE has no dispersion term, so can put a state that dispersion binds, as it does a large adsorbed molecule, far too high. The methods' agreement is therefore also counted without it. A value “on a cluster” is a hybrid's on the slab, corrected to the named method on a cluster that is cut from it, and so isn't independent of that hybrid's."], "members": [{"member": "(001)-2×1, at the two atoms of one dimer (Ge–SiH₂Cl and Ge–H)", "r²SCAN+rVV10": 2.94, "CCSD(T) on a cluster": 3.2, "HSE06-D3(BJ)": 2.95, "rev-vdW-DF2": 2.69, "RPBE": 2.75, "ωB97M-V": 3.19}, {"member": "(110), at two bonded surface atoms (Ge–SiH₂Cl and Ge–H)", "r²SCAN+rVV10": 2.98, "CCSD(T) on a cluster": 3.11, "HSE06-D3(BJ)": 2.91, "rev-vdW-DF2": 2.66, "RPBE": 2.5, "ωB97M-V": 3.1}], "agreement": {"margin": 0.03, "all methods but CCSD(T) on a cluster and RPBE": {"on_each_member's_sign": {"agree": 2, "disagree": 0}, "on_each_pair's_order": {"agree": 0, "disagree": 1}}, "all methods": {"on_each_member's_sign": {"agree": 2, "disagree": 0}, "on_each_pair's_order": {"agree": 0, "disagree": 1}}, "HSE06-D3(BJ) against r²SCAN+rVV10": {"on_each_member's_sign": {"agree": 2, "disagree": 0}, "on_each_pair's_order": {"agree": 0, "disagree": 1}, "mean_difference": -0.03, "mean_absolute_difference_as_percent_of_the_mean_size": 1.4, "mean_absolute_difference_in_changes_between_members_as_percent_of_their_mean_size": 200.0}, "rev-vdW-DF2 against r²SCAN+rVV10": {"on_each_member's_sign": {"agree": 2, "disagree": 0}, "on_each_pair's_order": {"agree": 0, "disagree": 0, "too_close_to_tell": 1}, "mean_difference": -0.285, "mean_absolute_difference_as_percent_of_the_mean_size": 9.6, "mean_absolute_difference_in_changes_between_members_as_percent_of_their_mean_size": 175.0}, "ωB97M-V against r²SCAN+rVV10": {"on_each_member's_sign": {"agree": 2, "disagree": 0}, "on_each_pair's_order": {"agree": 0, "disagree": 1}, "mean_difference": 0.185, "mean_absolute_difference_as_percent_of_the_mean_size": 6.3, "mean_absolute_difference_in_changes_between_members_as_percent_of_their_mean_size": 325.0}, "CCSD(T) on a cluster against r²SCAN+rVV10": {"on_each_member's_sign": {"agree": 2, "disagree": 0}, "on_each_pair's_order": {"agree": 0, "disagree": 1}, "mean_difference": 0.195, "mean_absolute_difference_as_percent_of_the_mean_size": 6.6, "mean_absolute_difference_in_changes_between_members_as_percent_of_their_mean_size": 325.0}, "RPBE against r²SCAN+rVV10": {"on_each_member's_sign": {"agree": 2, "disagree": 0}, "on_each_pair's_order": {"agree": 0, "disagree": 1}, "mean_difference": -0.335, "mean_absolute_difference_as_percent_of_the_mean_size": 11.3, "mean_absolute_difference_in_changes_between_members_as_percent_of_their_mean_size": 725.0}}}, {"quantity": "the reaction energy, in eV", "methods_and_checks": ["Plane-wave PAW DFT on slabs in the DFT code, with no zero-point terms. A learned potential proposed the structures, r²SCAN+rVV10 converged them, and any other method is a single point on those. This sort of step hasn't been checked against measurements. Where 17 of our saddles' energies from the gas were set against experiments, mostly for small molecules on silicon and metals, r²SCAN+rVV10 was off by 0.38 eV on average (70% of their mean size), and too low in 16. On the same structures the error was 0.30 eV (55%) in rev-vdW-DF2, 0.28 eV (51%) in RPBE. RPBE has no dispersion term, so can put a state that dispersion binds, as it does a large adsorbed molecule, far too high. The methods' agreement is therefore also counted without it. A value “on a cluster” is a hybrid's on the slab, corrected to the named method on a cluster that is cut from it, and so isn't independent of that hybrid's."], "members": [{"member": "(001)-2×1, at the two atoms of one dimer (Ge–SiH₂Cl and Ge–H)", "r²SCAN+rVV10": 2.83, "CCSD(T) on a cluster": 2.85, "HSE06-D3(BJ)": 2.74, "rev-vdW-DF2": 2.57, "RPBE": 2.48, "ωB97M-V": 2.84}, {"member": "(110), at two bonded surface atoms (Ge–SiH₂Cl and Ge–H)", "r²SCAN+rVV10": 2.9, "HSE06-D3(BJ)": 2.84, "rev-vdW-DF2": 2.59, "RPBE": 2.36, "ωB97M-V": 3.02}], "agreement": {"margin": 0.03, "all methods but CCSD(T) on a cluster and RPBE": {"on_each_member's_sign": {"agree": 2, "disagree": 0}, "on_each_pair's_order": {"agree": 0, "disagree": 0, "too_close_to_tell": 1}}, "all methods": {"on_each_member's_sign": {"agree": 2, "disagree": 0}, "on_each_pair's_order": {"agree": 0, "disagree": 1}}, "HSE06-D3(BJ) against r²SCAN+rVV10": {"on_each_member's_sign": {"agree": 2, "disagree": 0}, "on_each_pair's_order": {"agree": 1, "disagree": 0}, "mean_difference": -0.075, "mean_absolute_difference_as_percent_of_the_mean_size": 2.6, "mean_absolute_difference_in_changes_between_members_as_percent_of_their_mean_size": 42.9}, "rev-vdW-DF2 against r²SCAN+rVV10": {"on_each_member's_sign": {"agree": 2, "disagree": 0}, "on_each_pair's_order": {"agree": 0, "disagree": 0, "too_close_to_tell": 1}, "mean_difference": -0.285, "mean_absolute_difference_as_percent_of_the_mean_size": 9.9, "mean_absolute_difference_in_changes_between_members_as_percent_of_their_mean_size": 71.4}, "ωB97M-V against r²SCAN+rVV10": {"on_each_member's_sign": {"agree": 2, "disagree": 0}, "on_each_pair's_order": {"agree": 1, "disagree": 0}, "mean_difference": 0.065, "mean_absolute_difference_as_percent_of_the_mean_size": 2.3, "mean_absolute_difference_in_changes_between_members_as_percent_of_their_mean_size": 157.1}, "RPBE against r²SCAN+rVV10": {"on_each_member's_sign": {"agree": 2, "disagree": 0}, "on_each_pair's_order": {"agree": 0, "disagree": 1}, "mean_difference": -0.445, "mean_absolute_difference_as_percent_of_the_mean_size": 15.5, "mean_absolute_difference_in_changes_between_members_as_percent_of_their_mean_size": 271.4}}}]}